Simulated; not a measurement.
{"formula": "KScIn2Br6", "space_group": "R-3", "property": "effective masses", "method": {"name": "r²SCAN+rVV10 without spin–orbit coupling or phonons, as the bare bands' conductivity masses, averaged over each edge's carriers at 300 K", "program": "The DFT code and BoltzTraP2 26.3.1"}, "notes": ["A carrier's mass is the harmonic mean over directions.", "The distance to the next band is the least at one k-point, among the states within 0.1 eV of the edge.", "Coordinates of k are in the reciprocal axes of the conventional cell.", "The remaining notes are on the crystal's structure and ground state.", "The gap of a halide in r²SCAN+rVV10 is typically 25 to 35% too narrow, by our tests."], "caution": "Some of these results are doubtful; see the notes after them.", "structure": {"cell": {"a": 8.308, "c": 17.105}, "sites": [["K", "3a", 0, 0, 0], ["Sc", "3b", 0, 0, 0.5], ["In", "6c", 0, 0, 0.2689], ["Br", "18f", 0.0406, 0.2756, 0.5904]], "relaxed_in": "r²SCAN+rVV10", "starting_structure": "a calculated one from the Alexandria database"}, "values": {"electron_mass_mₑ": 3.5, "electron_masses_by_direction_mₑ": {"in the ab plane": 4.3, "along c": 2.6}, "electron_density_of_states_mass_mₑ": 6.7, "effective_density_of_conduction_states_at_300_K_per_cm3": 4.4e+20, "conduction_bottom_at": "Γ", "distance_to_the_next_conduction_band_eV": 0.0, "hole_mass_mₑ": 3.2, "hole_masses_by_direction_mₑ": {"in the ab plane": 2.8, "along c": 4.6}, "hole_density_of_states_mass_mₑ": 3.4, "effective_density_of_valence_states_at_300_K_per_cm3": 1.6e+20, "valence_top_at": "zone-boundary point k = (0, 0, 1.5)", "distance_to_the_next_valence_band_eV": 0.06}, "ground_state": {"method": "r²SCAN+rVV10", "program": "dft", "energy_above_hull_meV_per_atom": 30, "magnetic_order": "none"}, "notes_on_the_results": {"notes": ["Two bands meet at the conduction bottom, to within 5 meV.", "HSE06 puts the conduction bottom at zone-boundary point k = (0, 0, 1.5), so the electrons' masses may differ from these.", "The remaining notes are on the crystal's structure and ground state.", "The crystal's relaxation began in space group R3 with 10 atoms in the primitive cell, and ended within 0.03 Å of the higher symmetry of space group R-3."], "on_the_method": {"known_error": "We have no test on bands as narrow as its electrons' and holes', whose masses depend strongly on the functional, and whose real carriers often hop as small polarons."}}, "run_times": {"this_property": ["r²SCAN+rVV10 single point with band energies (10 atoms, 3×3×3 k-mesh, bands at 30 k-points): 17 s on 4 vCPUs (Intel Xeon).", "r²SCAN+rVV10 single point with band energies, 4 runs (10 atoms, 3×3×3 k-mesh): from 6 s (bands at 190 k-points) to 12 s (bands at 232 k-points) on 16 vCPUs, summing to 40 s.", "BoltzTraP2, band interpolation and Boltzmann transport (10 atoms, 5 bands, 412 irreducible k-points): 3 s on 4 vCPUs (AMD EPYC).", "Together these used 12 vCPU-minutes."]}}